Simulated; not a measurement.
{"formula": "Sc2AlF9", "space_group": "P-3m1", "property": "surface energy and band edges", "of": {"face": "(1 0 -1 0)", "terminations": ["half a plane of F, with AlF at 0.74 Å beneath it as cut", "half a plane of F, with F at 0.74 Å beneath it as cut"]}, "method": {"name": "r²SCAN on a slab, with HSE06 for the band edges that are marked so", "program": "dft", "known_error": "In our tests on ten faces, ionisation energies were on average 0.4 eV off in HSE06 and 0.8 in r²SCAN, and up to 1.1 and 1.7 too low (MgO), and seven faces' affinities 0.3 and 0.4 eV off on average, and up to 0.9 and 1.2; the surface energy is untested."}, "notes": ["The band edges are the crystal's own, and leave out the face's states in the gap, which either side may hold.", "The cut leaves half of one plane on each side, and a face that ends in a whole plane can have very different values.", "The slab's two sides differ, so its energy and stress are their means, and any pair of numbers is in the order of the terminations.", "The slab is bare and stoichiometric. A learned potential (PET-OMat) chose its cut and starting positions, from which r²SCAN relaxed it, with its middle held. A reconstruction may have been missed.", "The remaining notes are on the crystal's structure and ground state.", "The gap of a halide in r²SCAN is typically 25 to 35% too narrow, by our tests."], "caution": "Some of these results are doubtful; see the notes after them.", "structure": {"cell": {"a": 5.486, "c": 6.748}, "sites": [["Sc", "2d", "1/3", "2/3", 0.3188], ["Al", "1a", 0, 0, 0], ["F", "3f", 0.5, 0, 0.5], ["F", "6i", 0.1561, 0.8439, 0.1531]], "relaxed_in": "r²SCAN", "starting_structure": "a calculated one, made by putting other elements into a structure from the Materials Project or the Crystallography Open Database and relaxing it with the learned potential PET-OMat", "slab": {"atoms": 60, "thickness_A": 23.8, "surface_cell": {"a": 5.49, "b": 6.75, "gamma": 90.0}}}, "values": {"mean_surface_energy_J_per_m2": 0.87, "ionisation_energy_eV": [11.56, 10.64], "electron_affinity_eV": [4.42, 3.5], "ionisation_energy_hse06_eV": [12.76, 11.88], "electron_affinity_hse06_eV": [3.78, 2.9], "filled_surface_states_above_valence_top_eV": 0.82, "mean_tensile_surface_stress_averaged_over_directions_N_per_m": 0.0, "outer_atoms_move_out_from_slab_middle_A": [{"F": 0.52}, {"F": 0.63}]}, "ground_state": {"method": "r²SCAN", "program": "dft", "energy_above_hull_meV_per_atom": 6, "magnetic_order": "none"}, "notes_on_the_results": {"notes": ["Relaxing moves F atoms by up to 1.8 Å, so the values are of a face that has rearranged, and may no longer end as it was cut.", "The gap is wider than any in our tests, so the band edges may be off by more than in those.", "The surface stress isn't converged with thickness: a thinner slab gives -0.5 N/m.", "The cut breaks 5.4 Al–F (1.81 Å) and 5.4 Sc–F (2.00 to 2.02 Å) bonds per nm², for the two new faces together."]}, "run_times": {"this_property": ["The learned potential PET-OMat, first guess at the structure, which DFT may not use (12 atoms): 9 s on 4 vCPUs (AMD EPYC).", "The learned potential PET-OMat, screening and relaxations of candidate slabs, 3 runs (at most 128 atoms): from 2.1 min (1 face) to 17 min (12 faces) on 16 vCPUs (AMD EPYC), summing to 21 min.", "r²SCAN relaxation in a fixed cell, 5 runs (cell with vacuum): from 23 s (36 atoms, 9 k-points, 5 steps) to 59 s (120 atoms, 4 k-points, 7 steps) on 16 vCPUs (AMD EPYC), summing to 3.4 min.", "r²SCAN single point, 7 runs (cell with vacuum): from 17 s (36 atoms, 12 k-points) to 42 s (120 atoms, 6 k-points) on 16 vCPUs (AMD EPYC), summing to 2.9 min.", "r²SCAN single point, 4 runs: from 10 s (24 atoms, 42 k-points) to 27 s (36 atoms, 6 k-points, cell with vacuum) on 4 vCPUs (AMD EPYC), summing to 63 s.", "r²SCAN single point with band energies, 2 runs (cell with vacuum): 46 s (60 atoms, 12 k-points, bands at 29 k-points) and 71 s (120 atoms, 6 k-points, bands at 17 k-points) on 16 vCPUs (AMD EPYC).", "r²SCAN single point with band energies (12 atoms, 36 k-points, bands at 1 k-point): 6 s on 4 vCPUs (AMD EPYC).", "HSE06 single point with band energies (12 atoms, 36 k-points, bands at 1 k-point): 8 s on 16 vCPUs (AMD EPYC).", "HSE06 single point, 2 runs (cell with vacuum): 46 s (36 atoms, 6 k-points) and 1.9 min (72 atoms, 4 k-points) on 16 vCPUs (AMD EPYC).", "Together these used 8.6 vCPU-hours.", "These runs were for 3 cuts of its faces together."]}}